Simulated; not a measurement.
{"formula": "K6CuSi2O8", "space_group": "P-1", "property": "relaxed structure and formation energy", "method": {"name": "r²SCAN+U (U = 3 eV on Cu)", "program": "dft", "known_error": "On oxides, oxysalts and halides of mono- and divalent Cu in our tests, each left out of the fit of its elements' energies, it missed measured formation enthalpies by 0.02 eV per atom on average. Its competing phases and elements may have used one too. Put on one zero, their energies agreed within 0.13 meV per atom in nine of ten, but about one magnetic run in fifty ended in another state."}, "notes": ["A learned potential took the relaxation's first steps, and DFT finished it. No distortion of lower symmetry was looked for, except any that an order of spins or orbitals brings, so the crystal may be unstable against one.", "The hull is built from a list of measured and predicted phases of these elements, in the same method. Most of those were relaxed by a learned potential and then loosely by DFT, which in a few left the potential's cell as it was.", "The energies of the metals with a U, and of O₂, F₂ and Cl₂, each have a shift that is fitted to measured formation enthalpies.", "A label such as K1 counts that element's sites, in the structure's order.", "The formation energy is relative to bcc K, Cu's fitted energy, diamond Si and O₂'s fitted energy.", "Our list of phases has no other structure of this formula, so none was compared.", "Its gap is called direct or indirect in the zone of the magnetic cell, which is twice as large as the crystal's primitive cell and folds its bands.", "In our tests on ten oxides and oxychlorides of divalent Cu, the gap in r²SCAN with a U missed measured ones by 0.4 eV on average, and was from 1.0 too narrow to 0.4 too wide.", "r²SCAN+U can choose the wrong magnetic order, or give one to a crystal that really has none."], "caution": "Some of these results are doubtful; see the notes after them.", "values": {"formation_energy_eV_per_atom": -2.256, "energy_above_hull_meV_per_atom": 0, "band_gap_eV": 2.18, "gap_is_direct": true, "least_direct_gap_eV": 2.18, "density_g_per_cm3": 2.78, "volume_Å3_per_atom": 16.94, "magnetic_order": "antiferromagnetic", "kind_of_order_is_decided_in_this_method": true, "net_moment_μB_per_formula_unit": 0.0, "dimensions_of_bonding": 3, "is_polar": false, "nearest_neighbours_Å": {"Si–O": 1.62, "Cu–O": 1.95, "K–O": 2.63}, "neighbours": {"K1": "6 O at 2.64 to 2.91 Å", "K2": "6 O at 2.71 to 3.07 Å [1 more O at 3.41 Å]", "K3": "6 O at 2.63 to 3.17 Å", "Cu": "4 O (2 at 1.95 and 2 at 1.97 Å) [CuO₄ square, angles 80 to 100°]", "Si": "4 O (2 at 1.62 and 2 at 1.67 Å) [SiO₄ tetrahedron, angles 98 to 113°]", "O1": "1 Si at 1.67 Å, 1 Cu at 1.97 Å (Si–O–Cu 91°) and 4 K at 2.63 to 2.99 Å", "O2": "1 Si at 1.62 Å and 6 K at 2.74 to 3.17 Å", "O3": "1 Si at 1.67 Å, 1 Cu at 1.95 Å (Si–O–Cu 91°) and 3 K (1 at 2.63, 1 at 2.72 and 1 at 2.84 Å)", "O4": "1 Si at 1.62 Å and 5 K at 2.64 to 2.81 Å"}, "shortest_distances_of_other_pairs_Å": {"Cu–Si": 2.6, "K–Cu": 3.19, "K–Si": 3.25, "K–K": 3.32}, "lowest_mixture_of_other_formulas": [{"formula": "K6Si2O7", "space_group": "P2_1/c", "share_of_atoms": 0.882, "formation_energy_eV_per_atom": -2.438, "structure_is_from": "the Materials Project"}, {"formula": "CuO", "space_group": "C2/c", "share_of_atoms": 0.118, "formation_energy_eV_per_atom": -0.813, "structure_is_from": "the Materials Project"}], "energy_above_that_mixture_meV_per_atom": -9}, "structure": {"cell": {"a": 6.169, "b": 6.67, "c": 7.504, "alpha": 83.25, "beta": 87.46, "gamma": 69.92}, "sites": [["K", "2i", 0.1994, 0.1953, 0.5254], ["K", "2i", 0.2738, 0.3139, 0.0602], ["K", "2i", 0.3465, 0.6704, 0.3346], ["Cu", "1a", 0, 0, 0], ["Si", "2i", 0.2186, 0.7396, 0.7686], ["O", "2i", 0.0191, 0.0426, 0.2528], ["O", "2i", 0.1677, 0.5313, 0.7149], ["O", "2i", 0.2547, 0.7288, 0.9893], ["O", "2i", 0.4362, 0.7753, 0.6577]], "relaxed_in": "r²SCAN+U (U = 3 eV on Cu)", "before_relaxation": {"source": "a calculated one from the Materials Project", "space_group": "P-1", "cell": {"a": 6.282, "b": 6.752, "c": 7.615, "alpha": 83.46, "beta": 87.66, "gamma": 69.85}, "sites": [["K", "2i", 0.2005, 0.1957, 0.5245], ["K", "2i", 0.275, 0.3142, 0.059], ["K", "2i", 0.3466, 0.6725, 0.3326], ["Cu", "1a", 0, 0, 0], ["Si", "2i", 0.2194, 0.7404, 0.7681], ["O", "2i", 0.0164, 0.0416, 0.2534], ["O", "2i", 0.1678, 0.5326, 0.715], ["O", "2i", 0.256, 0.7304, 0.988], ["O", "2i", 0.4358, 0.7746, 0.6578]]}}, "notes_on_the_results": {"notes": ["The relaxed crystal is itself among the listed phases, one from the Materials Project, and the Materials Project or the COD lists a sample in its space group.", "Occupations of the d shells' natural orbitals, out of 1 for each spin, with U = 3 eV on Cu: Cu, majority 1.00 × 3, 0.99, 0.98 and minority 1.00 × 3, 0.97, 0.43.", "The electrons with a U may settle in several states, and this is the lowest that a search found in this cell."]}, "run_times": {"relaxation_and_ground_state": ["The learned potential PET-MAD, first guess at the structure, which DFT may not use (17 atoms): 11 s on 4 vCPUs (AMD EPYC).", "r²SCAN+U single point, 20 runs (spin-polarised): from 9 s (17 atoms, 36 k-points) to 47 s (34 atoms, 72 k-points) on 16 vCPUs, summing to 5.1 min.", "r²SCAN+U single point (17 atoms, 36 k-points, light settings): 12 s on 4 vCPUs (AMD EPYC).", "r²SCAN+U search for the lowest filling of the orbitals, 2 runs (spin-polarised, light settings): 14 s (17 atoms, 8 k-points) and 31 s (34 atoms, 6 k-points) on 4 vCPUs (AMD EPYC).", "r²SCAN+U relaxation (17 atoms, 36 k-points, spin-polarised, 5 steps): 16 s on 16 vCPUs (AMD EPYC).", "r²SCAN+U single point with band energies, 2 runs (34 atoms, 72 k-points, spin-polarised): 78 s (bands at 53 k-points) and 87 s (bands at 77 k-points) on 16 vCPUs (AMD EPYC).", "Together these used 2.2 vCPU-hours."]}}